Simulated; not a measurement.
{"formula": "CaPt2SnSb", "space_group": "P2_1/m", "property": "plasma frequency and Fermi velocity", "method": {"name": "r²SCAN", "program": "The DFT code and BoltzTraP2 26.3.1", "known_error": "In our tests on 28 metals, its plasma frequencies missed the measured ones by 13% in the median and were mostly too high, most of all in the magnets Fe and FeSn, at 1.7 and 2.6 times the measured."}, "notes": ["BoltzTraP2 interpolated the bands from 660 irreducible k-points. The sums over the Fermi surface are at 300 K, without spin–orbit coupling. The plasma frequency is Drude's, unscreened. All electrons are taken to have one mean free path λ, which isn't calculated. Correlations that make electrons heavier are left out."], "structure": {"cell": {"a": 4.63, "b": 4.536, "c": 10.666, "beta": 93.24}, "sites": [["Ca", "2e", 0.2401, 0.25, 0.2405], ["Pt", "2e", 0.2695, 0.25, 0.6311], ["Pt", "2e", 0.81, 0.25, 0.0035], ["Sn", "2e", 0.7528, 0.25, 0.5026], ["Sb", "2e", 0.2941, 0.25, 0.875]], "relaxed_in": "r²SCAN", "starting_structure": "a calculated one from the Open Quantum Materials Database"}, "values": {"plasma_frequency_eV": 4.8, "rms_fermi_velocity_1e5_m_per_s": 7.14, "resistivity_times_mean_free_path_1e-16_ohm_m2": 15.9, "lowest_plasma_frequency_eV": 4.0, "highest_plasma_frequency_eV": 5.23, "resistivity_times_mean_free_path_along_best_axis_1e-16_ohm_m2": 13.1, "resistivity_times_mean_free_path_along_worst_axis_1e-16_ohm_m2": 23.7}, "ground_state": {"method": "r²SCAN", "program": "dft", "energy_above_hull_meV_per_atom": 79, "magnetic_order": "none"}, "notes_on_the_results": {"notes": ["The plasma frequency is 5.23 eV along b, 5.07 at 19° from a and 4.00 at 19° from the normal to the ab plane, with a root mean square of 4.80. On their own k-mesh, these sums have 0.39 states per eV and atom at the Fermi level.", "The resistivity times λ is 13.1 × 10⁻¹⁶ Ω m² along b, 14.1 at 14° from a and 23.7 at 14° from the normal to the ab plane, with a harmonic mean of 15.9."]}, "run_times": {"this_property": ["r²SCAN single point with band energies, 5 runs (10 atoms, 210 k-points): from 7 s (bands at 100 k-points) to 44 s (bands at 320 k-points) on 16 vCPUs, summing to 2.2 min.", "BoltzTraP2, band interpolation and Boltzmann transport, 3 runs (10 atoms, 6 bands): from 5 s (100 irreducible k-points) to 6 s (660 irreducible k-points) on 4 vCPUs (Intel Xeon), summing to 16 s.", "Together these used 37 vCPU-minutes."]}}